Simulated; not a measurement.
{"formula": "Mg3Bi2", "space_group": "R-3c", "property": "relaxed structure and formation energy", "method": {"name": "r²SCAN+rVV10", "program": "dft"}, "notes": ["A learned potential took the relaxation's first steps, and DFT finished it. No distortion of lower symmetry was looked for, except any that an order of spins or orbitals brings, so the crystal may be unstable against one.", "The hull is built from a list of measured and predicted phases of these elements, in the same method. Most of those were relaxed by a learned potential and then loosely by DFT, which in a few left the potential's cell as it was.", "Without spin–orbit coupling, which lowers free atoms of Tl, Pb, Bi and Po, the cohesive energy is too high.", "The formation energy is relative to hcp Mg and rhombohedral Bi."], "caution": "Some of these results are doubtful; see the notes after them.", "values": {"formation_energy_eV_per_atom": -0.272, "energy_above_hull_meV_per_atom": 38, "cohesive_energy_eV_per_atom": 2.38, "band_gap_eV": 0.0, "states_at_fermi_level_per_eV_per_atom": 0.016, "unenhanced_sommerfeld_coefficient_mJ_per_K2_per_mol_of_atoms": 0.04, "density_g_per_cm3": 5.72, "volume_Å3_per_atom": 28.51, "magnetic_order": "none", "formation_energy_with_spin_orbit_eV_per_atom": -0.248, "band_gap_with_spin_orbit_eV": 0.0, "states_at_fermi_level_with_spin_orbit_per_eV_per_atom": 0.06, "dimensions_of_bonding": 3, "is_polar": false, "nearest_neighbours_Å": {"Mg–Bi": 2.9}, "neighbours": {"Mg": "4 Bi (2 at 2.90 and 2 at 3.02 Å) and 2 Mg at 3.32 Å", "Bi": "6 Mg (3 at 2.90 and 3 at 3.02 Å)"}, "lowest_mixture_of_other_formulas": [{"formula": "Mg5Bi3", "space_group": "Pnma", "share_of_atoms": 0.96, "formation_energy_eV_per_atom": -0.245, "structure_is_by_analogy": true}, {"formula": "Bi", "share_of_atoms": 0.04}], "energy_above_that_mixture_meV_per_atom": -37}, "measured": ["Measured on Mg3Bi2 (P-3m1): density 5.945 g/cm³ (298 K).", "Measured on Mg3Bi2 (P-3m1): formation enthalpy -36.5 kcal/mol.", "Measured on Mg3Bi2 (P-3m1): formation enthalpy -0.317 eV/atom.", "Measured on Mg3Bi2 (P-3m1): formation enthalpy -0.2628 eV/atom.", "Measured on Mg3Bi2 (amorphous): optical gap 0.42 eV (film, annealed at 200 K, 40.4 at.% Bi, optical absorption)."], "structure": {"cell": {"a": 7.505, "c": 17.535}, "sites": [["Mg", "18e", 0.2556, 0, 0.25], ["Bi", "12c", 0, 0, 0.1172]], "relaxed_in": "r²SCAN+rVV10", "before_relaxation": {"source": "a calculated one from the Alexandria database", "space_group": "R-3c", "cell": {"a": 7.615, "c": 17.501}, "sites": [["Mg", "18e", 0.2497, 0, 0.25], ["Bi", "12c", 0, 0, 0.111]]}}, "notes_on_the_results": {"notes": ["The values with spin–orbit coupling rest on a further run, with no atom moved. All the others leave it out. In our tests on four compounds of Pb, formation energies lay 0.12 eV per atom below measured enthalpies on average without the coupling, and 0.03 below with it. The coupling's change in the states at the Fermi level is only rough, above all near a band's edge, since its tetrahedra aren't corrected for the bands' curvature.", "The states at the Fermi level are averaged over about 0.1 eV. The mesh of k-points doesn't resolve so few, so they and the Sommerfeld coefficient are only rough.", "The crystal lies 38 meV per atom above another structure of this formula, one from the Materials Project in space group P-3m1. That structure has a formation energy of −0.310 eV per atom and 27.6 Å³ per atom, and is listed with 5 atoms in its primitive cell. On its own mesh of k-points, that structure's gap is 0.4 eV in r²SCAN+rVV10 (a full calculation, which looks between those k-points, may find it up to 1 eV narrower, or closed). The Materials Project or the COD lists a sample in that space group.", "No moments survive from a start with parallel spins.", "Any gap is under 0.05 eV, as the valence and conduction bands touch or nearly do. They are at most 0.02 eV apart.", "With spin–orbit coupling it has no gap, as the valence and conduction bands overlap by at least 0.05 eV.", "Its bands, in r²SCAN+rVV10, touch or overlap only slightly, and that functional can close a real gap."], "on_the_method": {"known_error": "On compounds with a large volume per atom in our tests, it missed measured formation enthalpies by 0.06 eV per atom and volumes by 1.7% on average. Its competing phases and elements may have used any of our builds. Put on one zero, their energies agreed within 0.13 meV per atom in nine of ten, but about one magnetic run in fifty ended in another state."}}, "run_times": {"relaxation_and_ground_state": ["The learned potential PET-MAD, first guess at the structure, which DFT may not use (10 atoms): 11 s on 4 vCPUs (Intel Xeon).", "r²SCAN+rVV10 single point, 3 runs (10 atoms): from 5 s (5×5×5 k-mesh, light settings) to 9 s (5×5×5 k-mesh, spin-polarised, light settings) on 4 vCPUs (AMD EPYC), summing to 20 s.", "r²SCAN+rVV10 single point (10 atoms, 7×7×7 k-mesh): 7 s on 16 vCPUs (AMD EPYC).", "r²SCAN+rVV10 relaxation (10 atoms, 5×5×5 k-mesh, 5 steps): 19 s on 16 vCPUs (Intel Xeon).", "r²SCAN+rVV10 single point with band energies, 2 runs (10 atoms, 196 k-points): 9 s (bands at 101 k-points) and 11 s (bands at 288 k-points) on 16 vCPUs (AMD EPYC).", "r²SCAN+rVV10 single point with band energies (10 atoms, 196 k-points, bands at 3 k-points): 8 s on 4 vCPUs (AMD EPYC).", "r²SCAN+rVV10 single point with density of states (10 atoms, 4×4×4 k-mesh, 8×8×8 k-mesh for the density of states): 10 s on 16 vCPUs (Intel Xeon).", "r²SCAN+rVV10+SOC single point with density of states (10 atoms, 4×4×4 k-mesh, 8×8×8 k-mesh for the density of states): 81 s on 16 vCPUs (AMD EPYC).", "r²SCAN+rVV10+SOC single point with band energies (10 atoms, 4×4×4 k-mesh, bands at 9 k-points): 9 s on 16 vCPUs (AMD EPYC).", "Together these used 42 vCPU-minutes."]}}